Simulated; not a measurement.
{"formula": "InAlSb2", "space_group": "R3m", "property": "point defect", "of": {"defect": "Mn on In's site"}, "method": {"name": "r²SCAN+rVV10 supercell at one k-point, searched from several starting structures in PBEsol, corrected for its size, and set against HSE06's band edges", "program": "VASP 6.6.1, with our DFT code for the band edges and the permittivity, and pydefect 0.10.1 for the correction", "known_error": "Twenty-nine levels of Ti to Cu, nearly all in tetrahedral semiconductors, were 0.2 eV from measured ones on average, but both in gaps of over 3.5 eV were 0.8 too high; formation energies were 0.5 eV off for Schottky and Frenkel pairs, nearly all in halides, and a like calculation of neutral oxygen vacancies was 0.8 eV off."}, "notes": ["Charges from +4 to −4 were calculated, in a supercell of 48 atoms whose images lie 11.9 Å apart. There, at one mean-value k-point, away from Γ, VASP relaxed 50 defect structures with PBEsol, and then, with r²SCAN+rVV10, the best at each charge that the defect held. A relaxation stops, often at its first step in the second functional, once it is predicted to gain under 4 meV more in the first or 8 meV in the second, and that gain is counted. One that runs out of steps may have up to 50 meV left. The size correction (after Kumagai and Oba) uses a static permittivity of 13.6 to 13.7 by axis.", "Where Mn has a partly filled d or f shell, its levels are less sure, since r²SCAN misplaces such a shell.", "The remaining notes are on the crystal's structure and ground state.", "Without spin–orbit coupling, a narrow gap in r²SCAN+rVV10 of a compound of Sb, Te, Hg or Tl can be too wide as well as too narrow.", "With spin–orbit coupling a gap in r²SCAN+rVV10 is usually too narrow, so it needn't be nearer the real one than the gap without."], "caution": "Some of these results are doubtful; see the notes after them.", "values": {"host_band_gap_eV": 1.16, "stable_charges": [0, -1], "further_charges_may_be_stable": true, "transition_levels": [{"charges": "0/-1", "above_valence_band_eV": null, "below_conduction_band_eV": null}], "formation_energy_with_fermi_level_at_valence_band_top_eV": {"0": null, "-1": 1.1, "-2": 2.96}, "formation_energy_with_fermi_level_in_mid_gap_eV": 0.52, "growth_for_these_energies": {"favours_the_defect": "most", "chemical_potentials_from_elements_at_0_K_eV": {"Mn": -0.33, "In": -0.25}, "in_equilibrium_with": ["the phases into which the crystal would decompose, in its place", "solid InSb from the Materials Project", "solid MnSb from the Materials Project"]}, "unpaired_electrons": {"-1": 5}}, "structure": {"cell": {"a": 4.48, "c": 21.959}, "sites": [["In", "3a", 0, 0, 0], ["Al", "3a", 0, 0, 0.4989], ["Sb", "3a", 0, 0, 0.1285], ["Sb", "3a", 0, 0, 0.6199]], "relaxed_in": "r²SCAN+rVV10", "starting_structure": "a calculated one from the Alexandria database"}, "ground_state": {"method": "r²SCAN+rVV10", "program": "our DFT code", "energy_above_hull_meV_per_atom": 15, "magnetic_order": "none"}, "notes_on_the_results": {"notes": ["Aligned by the mean electrostatic potential, HSE06's valence-band top lies 0.16 eV below r²SCAN+rVV10's, and its conduction-band bottom 0.07 eV above r²SCAN+rVV10's, whose gap is 0.93 eV with the supercell's settings. These values leave out spin–orbit coupling, which narrows the ground state's gap by 0.22 eV. Unless it is said below, a deep level stays put while those edges move, so its depth changes by that edge's shift.", "The level (0/−1) isn't given: a further hole may well be held like the one before it, but this method can't show how deeply. It isn't known whether the defect can turn positive.", "At a charge of −1, with five unpaired electrons and 94% of the atoms' spin on one Mn, it has 4 Sb at 2.68 Å, where In had 4 Sb at 2.78 to 2.82 Å.", "These energies put the crystal 14 meV per atom above its competing phases of other formulas, which is within the functional's error, so it is taken as level with them, which narrows the chemical potentials' range or fixes them.", "These further numbers aren't settled. A state at a charge of 0 isn't counted, since some of the charge is in a band. If it is counted, then by r²SCAN+rVV10's own states, at +4, +2, +1, 0, −1, −2, −3 and −4, (0/−1) lies 0.13 eV above the valence-band top. A carrier in a wide orbital is counted from its band edge there, and moves with it from r²SCAN to HSE06. The energy of so spread a hole depends on the cell. At its one k-point, the perfect crystal's highest filled level lies 0.19 eV below the valence-band top.", "These numbers aren't settled, and are only for information. With the Fermi level at the valence-band top, the formation energy came out at 1.08 eV or less at a charge of 0. A bound isn't a run's energy, but that of the next charge with a weakly bound carrier added.", "With the Fermi level at the valence-band top, the formation energy is 5.08 eV at a charge of +4, 5.03 eV at −3 and 9.20 eV at −4. By these runs those charges are never stable, and in a larger cell the defect may not keep them.", "Elemental Mn is taken as antiferromagnetic, body-centred cubic δ-Mn. That came out below α-Mn, the real form at room temperature, in the collinear magnetic orders that we calculated. With the Fermi level less than 0.06 eV below the conduction-band bottom its energy is below zero, so it would form until it had pushed the Fermi level back.", "At a charge of −2, where it isn't stable, the last carriers may be the band's own, which only so small a cell holds near the defect. Only the nearest neighbours are listed, so longer bonds may be left out.", "The remaining notes are on the crystal's structure and ground state.", "The crystal lies 15 meV per atom above another structure of this formula, one from Alexandria in space group I-42d."]}, "run_times": {"this_property": ["Our DFT code, r²SCAN single point, 2 runs (4 atoms): 4 s (108 k-points) and 7 s (338 k-points) on 4 vCPUs (AMD EPYC).", "Our DFT code, r²SCAN single point with band energies, 3 runs (4 atoms, 196 k-points): from 6 s (bands at 3 k-points) to 10 s (bands at 98 k-points) on 4 vCPUs (AMD EPYC), summing to 25 s.", "Our DFT code, HSE06 single point (4 atoms, 108 k-points): 15 s on 16 vCPUs (AMD EPYC).", "Our DFT code, r²SCAN DFPT Γ-point phonons, permittivity and Born charges with their ground state (4 atoms, 196 k-points, 9×9×9 k-mesh for the density and further k-points of its own for the field's response): 57 s on 16 vCPUs (AMD EPYC).", "pydefect, finite-size charge corrections, 53 runs: 2 to 3 s each on 4 vCPUs, summing to 1.9 min.", "Its runs, timed or not, include those on the perfect crystal, and any on an element, but not those behind its hull of competing phases."]}}